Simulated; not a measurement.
{"formula": "ZrSnSe2S2", "space_group": "Pmn2_1", "property": "refractive index and optical absorption", "method": {"name": "r²SCAN+rVV10 by independent particles, moved to HSE06's gap, without excitons, local fields, phonons or spin–orbit coupling", "program": "dft", "known_error": "In our tests on 54 crystals with direct gaps over 1.2 eV, it missed the refractive index measured below the gap by 3% on average, while Abbe numbers were about a quarter too high, and absorption near the edge was often only half the measured."}, "notes": ["Local fields would lower the index and the absorption most for light polarised perpendicular to its layers. In our tests on four layered semiconductors, that index less the one within the layers was 0.2 to 0.6 too high, so a large birefringence may be half the real one, and a small one many times too small or of the wrong sign."], "caution": "The crystal's structure or ground state is in some doubt; see the notes after the results.", "values": {"refractive_index_at_long_wavelengths": 3.04, "electronic_permittivity": 9.24, "refractive_index_at_589_nm": 3.46, "refractive_index_at_589_nm_by_polarisation": {"along a": 3.77, "along b": 3.62, "along c": 2.97}, "birefringence_at_long_wavelengths": 0.364, "birefringence_at_589_nm": 0.795, "abbe_number": null, "onset_of_direct_absorption_at_1_per_μm_eV": 1.42, "onset_above_band_gap_eV": 0.89, "onset_of_direct_absorption_at_10_per_μm_eV": 1.87, "direct_absorption_at_589_nm_per_μm": 14, "efficiency_of_an_ideal_solar_cell_0.5_μm_thick_by_direct_absorption_percent": 8.0}, "structure": {"cell": {"a": 3.729, "b": 6.583, "c": 12.206}, "sites": [["Zr", "2a", 0, 0.0879, 0], ["Sn", "2a", 0, 0.4145, 0.4971], ["Se", "2a", 0, 0.4296, 0.1291], ["Se", "2a", 0, 0.7476, 0.8673], ["S", "2a", 0, 0.0742, 0.6146], ["S", "2a", 0, 0.7547, 0.3829]], "relaxed_in": "r²SCAN+rVV10", "starting_structure": "a calculated one from the Open Quantum Materials Database"}, "ground_state": {"method": "r²SCAN+rVV10", "program": "dft", "energy_above_hull_meV_per_atom": 91, "magnetic_order": "none"}, "notes_on_the_results": {"notes": ["Every transition is moved up by 0.44 eV, which makes the least direct gap 1.15 eV, as in HSE06. The band gap in HSE06 is 0.53 eV, and without phonons nothing is absorbed between the two.", "The transition across r²SCAN+rVV10's least direct gap, at Γ, is weak: its Kane energy 2|p|²/m is 0.56 eV, as a mean over polarisations (0.00 along a, 0.00 along b and 1.7 along c). The first transition at that point whose mean Kane energy is 1 eV or more lies 0.24 eV higher.", "Some polarisation reaches 1 per μm at 1.22 eV, and at 1.53 eV all of them do, a spread of 0.30 eV. By axis, it is first reached at 1.53 eV along a, 1.40 eV along b and 1.22 eV along c.", "Up to 8 eV, the mean ε₂, smoothed by 0.1 eV, has peaks of 7.8 at 3.4 eV and 13 at 6.1 eV.", "Light of 589 nm lies above the direct gap, so the index there is the real part of a complex one, which we haven't tested and which can change fast with the wavelength. The mean index doesn't rise from 656 nm to 486, where it is 3.52 and 3.37, so it has no Abbe number.", "Sunlight (AM1.5G) offers 65.8 mA/cm² above the band gap of 0.53 eV, of which a film 500 nm thick on a mirror, with no reflection at its front, absorbs 34.2 by direct transitions. With only the radiative loss of a perfect absorber with that gap, a film's efficiency would be 8.0%. With so indirect a gap a real film also absorbs with a phonon's help, as silicon does, and could be far more efficient.", "The onsets share the error of HSE06's gap. In our tests on 27 semiconductors to which it gave under 1 eV, HSE06 missed the measured gap by 0.2 eV on average.", "The remaining notes are on the crystal's structure and ground state.", "The crystal's relaxation moved far from the starting structure.", "In r²SCAN+rVV10, a gap as narrow as this crystal's is often half the real one, or less."]}, "run_times": {"this_property": ["HSE06 single point with band energies (12 atoms, 56 k-points, bands at 4 k-points): 37 s on 16 vCPUs (AMD EPYC).", "r²SCAN+rVV10 single point with independent-particle optics (12 atoms, 112 k-points, 56-point k-mesh for the optics, 135 bands, k·p interpolation between the k-points): 93 s on 4 vCPUs (AMD EPYC).", "r²SCAN+rVV10 single point with independent-particle optics (12 atoms, 112 k-points, 1 k-point for the optics, 29 empty bands): 61 s on 4 vCPUs (AMD EPYC).", "Together these used 20 vCPU-minutes."]}}